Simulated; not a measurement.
{"stack_from_the_bottom_up": "RuAl(110) | about 12 Cl atoms per nm² | RuAl(110)", "subject": "The electrical resistance and the adhesion of a join that holds foreign atoms, such as an etch, a precursor or the air leaves, as at the floor of a via in a chip's wiring.", "series": ["Conductors on both sides of about 12 Cl atoms per nm² (what changes is the conductor)", "Cl between two crystals of RuAl(110) (what changes is its amount)", "About 12 foreign atoms per nm² between two crystals of RuAl(110) (what changes is their element)"], "method": {"structure": "Plane-wave PAW r²SCAN in our DFT code, at 0 K, with a smooth cutoff centred on 450 eV and no spin–orbit coupling. The slab has 108 atoms and 63 Å², with vacuum beyond it and a dipole correction. Its crystals share one plane lattice, at which each bulk was relaxed along the normal. Each lead's outer planes keep that bulk's spacing, and the upper ones move as one block. The rest was relaxed with 12 k-points in the plane and 0.2 eV of Gaussian smearing, without spin.", "search": "The learned potentials PET-MAD-XS and PET-MAD proposed forms, in 990 relaxations and short anneals. Those varied each crystal's translation and twin, the foreign atoms' places, those of a compound's unlike atoms, and the number of each lead's atoms at its face (by whole formula units), which come from or go to its bulk. 4 of 4 independent searches ended within 0.01 J/m² of PET-MAD's lowest. r²SCAN relaxed 14 forms, and the lowest that kept both leads' crystals whole is given. The faces, their orientation and the repeat were chosen, and the foreign atoms were kept at the join and from forming a gas's molecules, so their loss wasn't tried.", "resistance": "Landauer transmission at zero bias between two semi-infinite perfect crystals, from plane-wave PAW DFT in our DFT code, in r²SCAN, PBEsol and LAK (the meta-GGA of Lebeda, Aschebrock and Kümmel), all on one structure. The junction's potential comes from a slab of 208 atoms, with about 15 Å or more of each crystal, k-points that span 38 Å or more, a Gaussian smearing of 0.1 eV and no search for lower electronic states. Each crystal's potential comes from a bulk run of its own. The plane waves fade out smoothly around 450 eV in r²SCAN, 390 eV in PBEsol and 570 eV in LAK. The conductance per area, G, is averaged over the electrons' energies at 300 K, with the atoms at rest, and is summed over 514 inequivalent k-points in r²SCAN, which the program refined. With G₁ and G₂ the perfect crystals' ballistic conductances, the specific resistance is 1/G − (1/G₁ + 1/G₂)/2, a formula that takes the arriving electrons' directions to be randomised. 1 fΩ m² is 10⁻¹⁵ Ω m².", "adhesion": "The work of separation is the least that was found for a cut at the join, with the foreign atoms free to take any place on either face, so a fast crack may need more. The leads' atoms only relax after each such move, though that can rebuild a face. None comes from or goes to the bulk on parting, so the faces keep any vacancies of the join. The potentials relaxed 695 partings, and r²SCAN their best 6. Those came from two independent searches, whose works agreed within 0.01 J/m². They tried other places for the foreign atoms only in cuts that ran among them or within about a plane of the nearest, though then from any depth, and only relaxed the other cuts. Each half keeps the stack's plane lattice, and was shaken and relaxed by r²SCAN, with no other search for reconstructions. The energies are single points with 26 k-points and 0.15 eV of smearing, extrapolated to none, each with a search for lower electronic states, which tries other magnetic orders in r²SCAN only. PBEsol and RPBE use r²SCAN's structures, scaled evenly to their own mean volume of the two leads."}, "checks_and_errors": {"resistance": "This method missed its lab check. On sharp joins of 27 pairs of elemental metals, the main method differed from the resistances measured in cold, mostly sputtered multilayers by a factor of 1.8 on average, with 16 too high, and several off by over threefold. A magnet counted by a quarter of the sum of its two spins' resistances. Without the 4 pairs that mix most in those samples the mean factor was 1.6. Where two pairs' measurements differ by over 75%, it ordered them rightly 83% of the time. Through a layer of h-BN it was many orders of magnitude under the one measurement, whose transferred sheet may not have been in clean contact. We found no usable measurement for a conducting liner, a residue or a compound's join. As a second code, SIESTA with TBtrans repeated 88 of our smaller junctions in PBEsol, on the same structures and by the same formula. Of those, 53 had a liner or residue, and 81 were drawn at random. It gave no result on 2 more. It hadn't finished 2 more. Our DFT code's whole resistance differed from SIESTA's by a median 1.9%, and by at most 17%.", "adhesion": "Works of adhesion missed our lab check, on 12 similar pairs, nearly all with Cu. Clean cells at 0 K differed from the measurements, most of which were made hot, by 99% of their size on average (10 too high).", "our_tests_of_these_stacks": "In 12 stacks, longer leads with refined k-points moved the resistance by under 4%, but by 9% through graphene. In eight, denser k-points moved the work by under 1%. The structure is far less sure. Nearly tied forms have differed twofold in resistance. In ten such joins a repeat of 1.6 to 2 times the area, with nearly the same amount, changed the resistance by a median 11% and by up to 33%. It changed the work by a median 11% and by up to 43%, except that the weakest join's doubled. Those changes include any misses of the searches. In 12 drawn at random, a search of twice the effort from another seed ended over 0.01 J/m² lower twice and higher twice, by up to 0.09 J/m² (about 4% of a typical work). ", "limits": "A join with foreign atoms is in the lowest form that was found with the conductors' faces free to rearrange, and not as a process would leave it. Leads of one conductor are aligned or twinned, so their clean join has no ordinary grain boundary and little or no resistance, whereas two conductors' has its own. The repeat is too small for wide islands. Semilocal functionals can make an oxide or a halide conduct too well."}, "layers_in_r²SCAN": {"lower RuAl": {"crystal": "CsCl type", "surface_cells": 5, "principal_strains_in_the_plane_percent": [0.0, 0.0], "strain_along_the_normal_percent": 0.0}, "Cl": {"atoms": {"Cl": 8}, "atoms_per_nm2": 12.7, "range_of_their_heights_A": 3.05}, "upper RuAl": {"crystal": "CsCl type", "surface_cells": 5, "principal_strains_in_the_plane_percent": [0.0, 0.0], "strain_along_the_normal_percent": 0.0, "least_angle_between_its_closest_rows_and_those_of_the_crystal_below_deg": 0}, "the_conductor's_atoms_at_the_join_beyond_two_perfect_faces": 0}, "resistance": {"by_method": {"r²SCAN": {"specific_resistance_fOhm_m2": 151, "conductance_per_fOhm_m2": 0.006609, "perfect_crystal's_ballistic_conductance_per_fOhm_m2": 1.36, "percent_of_channels_reflected": 99.5, "program's_estimate_of_the_k_sum's_error_in_the_conductance_percent": 1.0}, "PBEsol": {"specific_resistance_fOhm_m2": 98.2, "conductance_per_fOhm_m2": 0.01011, "perfect_crystal's_ballistic_conductance_per_fOhm_m2": 1.37, "percent_of_channels_reflected": 99.3, "program's_estimate_of_the_k_sum's_error_in_the_conductance_percent": 1.0}, "LAK": {"specific_resistance_fOhm_m2": 175, "conductance_per_fOhm_m2": 0.005676, "perfect_crystal's_ballistic_conductance_per_fOhm_m2": 1.36, "percent_of_channels_reflected": 99.6, "program's_estimate_of_the_k_sum's_error_in_the_conductance_percent": 1.0}}, "range_across_methods_as_percent_of_their_mean": 54.6, "what_it_adds_to_a_via_of_10_by_10_nm_in_r²SCAN_ohm": 1510}, "adhesion": {"the weakest cut": {"work_of_separation_J_m2": {"r²SCAN": 0.04, "PBEsol": 0.02, "RPBE": -0.03}, "Cl_atoms_on_each_half": {"lower": 4, "upper": 4}, "outer_layers_of_each_relaxed_half_ending_at_its_face": {"lower": "5 Al + 5 Ru / 5 Al + 5 Ru / 4 Cl", "upper": "5 Al + 5 Ru / 5 Al + 5 Ru / 4 Cl"}, "work_functions_of_the_parted_faces_in_r²SCAN_eV": {"lower half": 4.89, "upper half": 4.89}}}, "other_low_forms": [{"r²SCAN_energy_over_the_given_form_J_m2": 0.01, "r²SCAN_specific_resistance_fOhm_m2": 116, "doubts": ["Some of these results are doubtful; see the notes after them."], "notes_on_the_results": {"doubts": ["In r²SCAN: under 1% of the channels pass, so this is tunnelling, for which the method gives only trends and orders of magnitude."]}}, {"r²SCAN_energy_over_the_given_form_J_m2": 0.023, "r²SCAN_specific_resistance_fOhm_m2": 264, "doubts": ["Some of these results are doubtful; see the notes after them."], "notes_on_the_results": {"doubts": ["In r²SCAN: under 1% of the channels pass, so this is tunnelling, for which the method gives only trends and orders of magnitude."]}}], "with_copper_for_comparison": {"Cu(111) | about 12 Cl atoms per nm² | Cu(111)": {"specific_resistance_fOhm_m2": {"r²SCAN": 182, "PBEsol": 129, "LAK": 200}, "work_of_separation_J_m2": {"r²SCAN": 0.04, "PBEsol": 0.02, "RPBE": -0.03}}}, "bonds_and_charges_in_r²SCAN": {"Cl": {"its_atoms": {"Cl": {"atoms": 8, "mean_bader_charge_e": -0.65, "mean_hirshfeld_moment_muB": 0.01}}, "their_neighbours": {"Cl-Al": {"shortest_A": 2.33, "within_2.68_A": {"for_each_atom": 1.0, "mean_A": 2.35}}, "Cl-Cl": {"shortest_A": 3.48}, "Cl-Ru": {"shortest_A": 2.48, "within_2.96_A": {"for_each_atom": 2.0, "mean_A": 2.5}}}, "the_leads'_atoms_that_it_touches_beyond_that_range": {"Al": {"atoms": 8, "mean_bader_charge_e": 2.06, "mean_hirshfeld_moment_muB": 0.0}, "Ru": {"atoms": 10, "mean_bader_charge_e": -1.42, "mean_hirshfeld_moment_muB": 0.07}}}, "the leads' deeper relaxed planes": {"lower RuAl": {"Al": {"atoms": 10, "mean_bader_charge_e": 2.13, "mean_hirshfeld_moment_muB": 0.0}, "Ru": {"atoms": 10, "mean_bader_charge_e": -2.17, "mean_hirshfeld_moment_muB": 0.02}}, "upper RuAl": {"Ru": {"atoms": 10, "mean_bader_charge_e": -2.17, "mean_hirshfeld_moment_muB": 0.02}, "Al": {"atoms": 10, "mean_bader_charge_e": 2.13, "mean_hirshfeld_moment_muB": 0.0}}}, "net_bader_charge_e_per_nm2": {"Cl": -8.3}}, "notes": ["From the bottom up, the repeat's layers of atoms around the Cl are 5 Al + 5 Ru / 5 Al + 5 Ru / 4 Cl / 4 Cl / 5 Al + 5 Ru / 5 Al + 5 Ru, with 2.1, 1.9, 3.0, 1.9 and 2.1 Å between their mean heights. One plane there is crossed by no bond of under 2.97 Å between the leads' atoms.", "A small or negative work, as in r²SCAN, PBEsol and RPBE, is unsure, since these methods have no long-range dispersion and only r²SCAN relaxed the gap. A negative one can mean that the rearranged halves lie lower, or that the faces repel at that gap in that method.", "In r²SCAN, PBEsol and LAK: under 1% of the channels pass, so this is tunnelling, for which the method gives only trends and orders of magnitude.", "r²SCAN found moments of up to 0.4 μB in the stack, 0.4 μB in the lower half and 0.4 μB in the upper half, counting the slab's far faces. The other methods' single points lost them, so those moments may be an artefact of r²SCAN."], "structure": {"about": "The relaxed slab. Its first 20 atoms and its next 20 are perfect crystal, which the lower and the upper lead continue.", "cell_A": [[7.3069, 0.0, 0.0], [2.4356, 8.6113, 0.0], [0.0, 0.0, 38.0]], "atoms_A": [["Al", 7.307, 2.583, 8.609], ["Al", 2.436, 6.028, 8.609], ["Al", 2.436, 0.861, 8.609], ["Al", 4.871, 4.306, 8.609], ["Al", 7.307, 7.75, 8.609], ["Ru", 4.871, 1.722, 8.609], ["Ru", 7.307, 5.167, 8.609], ["Ru", 0.0, 0.0, 8.609], ["Ru", 2.436, 3.445, 8.609], ["Ru", 4.871, 6.889, 8.609], ["Al", 6.089, 0.861, 6.5], ["Al", 1.218, 4.306, 6.5], ["Al", 3.653, 7.75, 6.5], ["Al", 3.653, 2.583, 6.5], ["Al", 6.089, 6.028, 6.5], ["Ru", 3.653, 0.0, 6.5], ["Ru", 6.089, 3.445, 6.5], ["Ru", 8.525, 6.889, 6.5], ["Ru", 1.218, 1.722, 6.5], ["Ru", 3.653, 5.167, 6.5], ["Ru", 5.308, 4.054, 27.994], ["Ru", 2.872, 0.61, 27.994], ["Ru", 2.872, 5.776, 27.994], ["Ru", 7.743, 2.332, 27.994], ["Ru", 7.743, 7.499, 27.994], ["Al", 2.872, 3.193, 27.994], ["Al", 2.872, 8.36, 27.994], ["Al", 7.743, 4.915, 27.994], ["Al", 5.308, 1.471, 27.994], ["Al", 5.308, 6.638, 27.994], ["Ru", 4.09, 2.332, 30.103], ["Ru", 4.09, 7.499, 30.103], ["Ru", 1.654, 4.054, 30.103], ["Ru", 6.525, 0.61, 30.103], ["Ru", 6.525, 5.776, 30.103], ["Al", 1.654, 1.471, 30.103], ["Al", 8.961, 6.638, 30.103], ["Al", 6.525, 3.193, 30.103], ["Al", 6.525, 8.36, 30.103], ["Al", 4.09, 4.915, 30.103], ["Al", 3.727, 7.864, 14.817], ["Al", 3.574, 2.469, 14.82], ["Al", 6.075, 5.952, 14.825], ["Al", 6.086, 0.861, 14.771], ["Al", 8.53, 4.377, 14.827], ["Ru", 8.542, 6.927, 15.075], ["Ru", 1.128, 1.757, 14.902], ["Ru", 3.65, 5.164, 15.014], ["Ru", 6.172, 8.576, 14.901], ["Ru", 6.062, 3.404, 15.082], ["Al", 2.436, 6.041, 12.855], ["Al", 2.434, 0.861, 12.821], ["Al", 4.866, 4.29, 12.854], ["Al", 7.33, 7.743, 12.823], ["Al", 7.278, 2.59, 12.824], ["Ru", 7.304, 5.166, 12.814], ["Ru", 0.013, -0.001, 12.782], ["Ru", 2.431, 3.457, 12.812], ["Ru", 4.87, 6.875, 12.812], ["Ru", 4.854, 1.723, 12.782], ["Al", 1.214, 4.303, 10.701], ["Al", 3.655, 7.745, 10.698], ["Al", 3.65, 2.588, 10.698], ["Al", 6.09, 6.03, 10.701], ["Al", 6.088, 0.861, 10.695], ["Ru", 6.082, 3.454, 10.714], ["Ru", 8.529, 6.879, 10.714], ["Ru", 1.224, 1.726, 10.707], ["Ru", 3.652, 5.167, 10.726], ["Ru", 3.645, -0.004, 10.707], ["Ru", 6.553, 0.651, 21.522], ["Ru", 6.508, 5.739, 21.527], ["Ru", 4.18, 2.298, 21.701], ["Ru", 4.094, 7.503, 21.589], ["Ru", 1.572, 4.09, 21.702], ["Al", 6.52, 8.289, 21.776], ["Al", 4.017, 4.802, 21.786], ["Al", 1.734, 1.587, 21.783], ["Al", 8.975, 6.714, 21.778], ["Al", 6.529, 3.194, 21.832], ["Ru", 7.746, 7.5, 23.789], ["Ru", 5.295, 4.055, 23.821], ["Ru", 2.876, 0.598, 23.791], ["Ru", 2.873, 5.791, 23.792], ["Ru", 7.761, 2.332, 23.821], ["Al", 5.307, 6.625, 23.748], ["Al", 2.874, 3.194, 23.782], ["Al", 2.878, 8.376, 23.749], ["Al", 7.72, 4.923, 23.78], ["Al", 5.336, 1.465, 23.779], ["Ru", 6.521, 5.786, 25.889], ["Ru", 4.084, 2.328, 25.896], ["Ru", 4.091, 7.499, 25.877], ["Ru", 1.663, 4.059, 25.896], ["Ru", 6.532, 0.601, 25.889], ["Al", 4.089, 4.921, 25.905], ["Al", 1.658, 1.466, 25.905], ["Al", 8.96, 6.636, 25.902], ["Al", 6.527, 3.193, 25.908], ["Al", 6.529, 8.363, 25.902], ["Cl", 4.696, 5.87, 19.826], ["Cl", 7.885, 3.27, 16.815], ["Cl", 8.335, 5.609, 19.797], ["Cl", 1.062, 0.521, 19.815], ["Cl", 4.73, 0.784, 19.789], ["Cl", 6.716, 7.057, 16.806], ["Cl", 3.047, 6.797, 16.776], ["Cl", 4.246, 3.534, 16.788]]}, "run_times": ["r²SCAN relaxation of a bulk crystal, in our DFT code (2 atoms): 8 s on 16 vCPUs (AMD EPYC).", "r²SCAN relaxation of the bulk crystals on their common plane lattice, in our DFT code (2 atoms): 12 s on 16 vCPUs (AMD EPYC).", "search for the stack's forms with the learned potentials PET-MAD-XS and PET-MAD, 4 runs (108 atoms): 1,296 to 2,616 s each on 16 vCPUs (AMD EPYC).", "r²SCAN relaxation of the stack, in our DFT code, 14 runs (106 to 110 atoms): 124 to 748 s each on 16 vCPUs (AMD EPYC, Intel Xeon).", "r²SCAN single point of a strained bulk crystal, in our DFT code (2 atoms): 20 s on 16 vCPUs (AMD EPYC).", "r²SCAN single point, in our DFT code, 3 runs (108 atoms): 2,192 to 3,209 s each on 32 vCPUs (AMD EPYC 9755, Intel Xeon).", "search for the weakest cut with the learned potentials PET-MAD-XS and PET-MAD, 2 runs (108 atoms): 193 to 196 s each on 16 vCPUs (AMD EPYC, Intel Xeon).", "r²SCAN relaxation of one of the parted halves, in our DFT code, 12 runs (53 to 55 atoms): 44 to 167 s each on 16 vCPUs (AMD EPYC, Intel Xeon).", "r²SCAN single point, in our DFT code, 2 runs (54 atoms): 1,098 to 2,068 s each on 16 vCPUs (Intel Xeon).", "PBEsol relaxation of a bulk crystal, in our DFT code (2 atoms): 9 s on 16 vCPUs (AMD EPYC).", "PBEsol single point, in our DFT code, 2 runs (54 atoms): 173 to 265 s each on 16 vCPUs (AMD EPYC, Intel Xeon).", "RPBE relaxation of a bulk crystal, in our DFT code (2 atoms): 11 s on 16 vCPUs (AMD EPYC).", "RPBE single point, in our DFT code, 2 runs (54 atoms): 249 to 383 s each on 16 vCPUs (Intel Xeon).", "PBEsol single point, in our DFT code (108 atoms): 17 s on one H100.", "RPBE single point, in our DFT code (108 atoms): 18 s on one H100.", "r²SCAN transmission in our DFT code, 6 runs (208 atoms): 70 to 253 s each on one H100.", "PBEsol transmission in our DFT code, 2 runs (208 atoms): 59 to 205 s each on one H100.", "LAK transmission in our DFT code, 2 runs (208 atoms): 105 to 245 s each on one H100."]}